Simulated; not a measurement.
{"formula": "Fe2Pt3Ag", "space_group": "P4/mmm", "property": "magnetocrystalline anisotropy and orbital moments", "method": {"name": "r²SCAN with spin–orbit coupling, in the projected form, by second variation, summed by tetrahedra", "program": "dft", "known_error": "On 20 ferromagnetic metals in our tests, given their measured structures and orders, it had the measured easy direction for 16 and the anisotropy constant within a factor of two for 10, but another order can reverse its sign. r²SCAN has no unique form for spins that can tilt. On 60 random magnets with small cells, in the DFT code but with smearing, older PAW data and coarser k-meshes, the spin–orbit part in its multicollinear form, which we trust less, differed from the projected form's by a median of 21%, and had the other sign for 6. In the projected form, second variation came within 10% of self-consistent runs for 56 of the 58 of those that had both."}, "notes": ["The anisotropy field is 2K/M, the magnetic hardness is √(K/μ₀M²), and the bound on the energy product is for a coercivity as large as that field.", "With so heavy an element, second variation can be a third off a self-consistent result.", "The anisotropy is for 0 K, and includes the dipolar energy. We haven't tested the orbital moments against measurements.", "An element's sites are numbered as they come in the structure.", "The remaining notes are on the crystal's structure and ground state.", "r²SCAN puts the magnetic metals Cr, Fe and Co too low in energy beside many of their compounds, so one that has been made can seem unstable, most of all where that element is among its competing phases.", "r²SCAN can give a metal moments that are too large, or that the real one lacks, and can choose the wrong order."], "caution": "The crystal's structure or ground state is in some doubt; see the notes after the results.", "values": {"anisotropy_constant_MJ_per_m3": 3.46, "anisotropy_energy_meV_per_magnetic_atom": 0.95, "easy_axis": "c", "direction_is_clear_of_the_k_point_error": true, "anisotropy_field_T": 8.8, "magnetic_hardness_parameter": 2.1, "bound_on_the_energy_product_kJ_per_m3": 195, "spin_magnetisation_T": 0.99, "orbital_moments_μB": {"spins along c": {"Fe": 0.063, "Pt1": 0.091, "Pt2": 0.061}, "spins along a": {"Fe": 0.056, "Pt1": 0.09, "Pt2": 0.084}}}, "structure": {"cell": {"a": 2.776, "c": 11.435}, "sites": [["Fe", "2g", 0, 0, 0.1605], ["Pt", "1c", 0.5, 0.5, 0], ["Pt", "2h", 0.5, 0.5, 0.3131], ["Ag", "1b", 0, 0, 0.5]], "relaxed_in": "r²SCAN", "starting_structure": "a calculated one from the Alexandria database"}, "ground_state": {"method": "r²SCAN", "program": "dft", "energy_above_hull_meV_per_atom": 18, "magnetic_order": "ferromagnetic", "kind_of_order_is_decided_in_this_method": false}, "notes_on_the_results": {"notes": ["Spin–orbit coupling is added to the collinear state by second variation. In r²SCAN the spin moments within atomic spheres are Fe 3.34, Pt1 0.45, Pt2 0.31 μB. The magnetic atoms are taken to be those of Fe.", "The easy axis is c. Spins at right angles to it, along a, cost 0.95 meV per magnetic atom more, so K = 3.46 MJ/m³, to within about 0.16 from the k-points and how they are summed.", "In meV per magnetic atom, the energy along a less that along c is made of +1.04 from spin–orbit coupling in second variation with smearing, +0.00 from removing the smearing and −0.09 from the dipolar fields between the atoms (without a sample's shape). Half the change in each element's spin–orbit energy is Fe −0.43, Pt +1.28, Ag +0.03. That splits what two elements cause together equally between them, and would add up to the first part if second order were exact.", "Orbital moments are means over a site's atoms, projected on orthogonalised (Löwdin) atomic orbitals, in second variation, and positive where parallel to the atom's spin.", "The dipolar part is summed over the spin density of the run without spin–orbit coupling. It leaves out each atom's field on itself, taking an atom to be all the points that lie nearest to it.", "In its projected form, r²SCAN sees the spin density only along the direction that is being tested, so a tilt of the spins away from that direction has no exchange field.", "The finest k-mesh has 18,252 points. The directions' energies are summed on it by tetrahedra, which have no smearing but converge more slowly with the k-mesh. The density, the spin and orbital moments and the elements' shares have a Gaussian smearing of 0.1 eV. The PAW data and the cutoff, of 627 eV, are the defaults of the DFT code.", "The remaining notes are on the crystal's structure and ground state.", "The magnetic order is undecided, since the lowest states are too close to rank with confidence."]}, "run_times": {"this_property": ["r²SCAN single point (6 atoms, 676 k-points, spin-polarised): 35 s on 4 vCPUs (Intel Xeon).", "NumPy and SciPy, dipolar sum over the spin density: 4 s on 4 vCPUs (Intel Xeon).", "r²SCAN single point with force-theorem magnetic anisotropy, continued from the converged state, 2 runs (6 atoms, 676 k-points, spin-polarised): 4.5 min (5,408-point k-mesh for the non-self-consistent bands) and 10 min (18,252-point k-mesh for the non-self-consistent bands) on 4 vCPUs (Intel Xeon).", "Together these used 62 vCPU-minutes."]}}